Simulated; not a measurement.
{"formula": "KAsO3", "space_group": "P-1", "property": "band gap", "method": {"name": "HSE06, without phonons or spin–orbit coupling, but for the values that name the coupling", "program": "dft", "known_error": "In our tests on crystals other than halides to which it gave 4 to 6 eV, HSE06 missed 14 measured band gaps by 0.4 eV on average, nearly always too narrow, and 28 edges of absorption by as much, either way."}, "structure": {"cell": {"a": 7.573, "b": 7.579, "c": 10.32, "alpha": 85.41, "beta": 68.82, "gamma": 73.01}, "sites": [["K", "2i", 0.09, 0.3974, 0.1609], ["K", "2i", 0.2453, 0.2618, 0.4985], ["K", "2i", 0.2704, 0.9496, 0.837], ["As", "2i", 0.1686, 0.8602, 0.206], ["As", "2i", 0.2697, 0.7632, 0.4765], ["As", "2i", 0.4749, 0.4795, 0.7984], ["O", "2i", -0.0012, 0.251, 0.7566], ["O", "2i", 0.1142, 0.6407, 0.5442], ["O", "2i", 0.1443, 0.0412, 0.1092], ["O", "2i", 0.1921, 0.9267, 0.3588], ["O", "2i", 0.2406, 0.5399, 0.8942], ["O", "2i", 0.3325, 0.8799, 0.5709], ["O", "2i", 0.4035, 0.365, 0.2374], ["O", "2i", 0.4099, 0.7136, 0.122], ["O", "2i", 0.5013, 0.3733, 0.6419]], "relaxed_in": "r²SCAN", "starting_structure": "a calculated one from the Materials Project"}, "values": {"band_gap_eV": 5.37, "gap_type": "direct", "valence_top_at": "Γ", "conduction_bottom_at": "Γ", "least_direct_gap_eV": 5.37, "band_gap_with_spin_orbit_eV": 5.37}, "ground_state": {"method": "r²SCAN", "program": "dft", "energy_above_hull_meV_per_atom": 0, "band_gap_eV": 4.17, "magnetic_order": "none"}, "notes_on_the_results": {"notes": ["Spin–orbit coupling doesn't change the gap in r²SCAN on this structure, and so is taken not to change HSE06's."]}, "run_times": {"this_property": ["HSE06 single point with band energies (30 atoms, 12 k-points, bands at 6 k-points): 22 s on 16 vCPUs (AMD EPYC).", "r²SCAN+SOC single point with band energies (30 atoms, 18 k-points, with a search for the band edges over many further k-points): 42 s on 16 vCPUs (Intel Xeon).", "Together these used 17 vCPU-minutes.", "Of these, the runs added for a study of the band edges with spin–orbit coupling (methods run: r²SCAN+SOC) used 11 vCPU-minutes.", "A calculation may also rest on runs that weren't added for it."]}}